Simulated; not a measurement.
{"material": "amorphous SiO₂/largely crystalline HfO₂ with an oxide layer of 75% Sn and 25% Ce", "family": "dipole layers between amorphous silica and largely crystalline hafnia", "design": {"dopant": "Sn", "codopant": "Ce", "share": 25}, "added_cations_1e14_per_cm2": {"Ce": 1.81, "Sn": 5.44}, "method": "Learned potentials made this structure. NEP89 quenched the two films, and PET-MAD relaxed them, and then, with every mass set to 25 u, melted the middle of the stack at 5000 K, held it at 3200 K for 4.5 ps, cooled it to 1400 K in 9 ps and then to 100 K, and relaxed it. r²SCAN at 500 eV (PAW, Γ point, dipole correction) then relaxed it for up to 12 steps, towards 0.12 eV/Å. Atoms tagged 0 stayed where the potentials put them, and those tagged 2 moved as one body. The undoped stacks' and crystalline oxides' values were calculated beforehand in the DFT code, with the same PAW files. A threshold shift is the vacuum step of a blank, which is the same stack with a layer of HfO₂, less this stack's.", "check_against_measurements": "This method missed its check: for six elements, differences between mean shifts were 0.32 V off, where 0.25 was allowed and predicting no change gives 0.44. That supports a large change's direction, and not its size. The other quantities are unchecked. No measured shift was compared for Ce. No measured shift was compared for Sn.", "limits": "There is no silicon channel, gate metal or fixed charge, and the layer was put at the interface by hand. The potentials have no explicit long-range electrostatics. PET-MAD's energies favour large dipoles more than r²SCAN's do, so it probably exaggerates differences between layers. The slab's free faces can set its gap. The melt's height is fixed by an assumed volume for each oxide, which the added thickness mostly repeats.", "note": "This is one small glass. Its step scatters from glass to glass by 0.6 to 1.2 V, depending on the layer, so only the mean of many is a prediction. A state's shares are as the DFT code divides it among the atoms, and another division would give other shares.", "zero_of_the_shifts": "The blank only adds HfO₂ to HfO₂, which should shift nothing, yet its vacuum step lies 0.26 ± 0.05 V from that of the stack with no layer, for an unknown cause. So the zero of these shifts is unsure by about that much, and those from the blank were mostly more negative than the measured ones. This layer's mean shift is negative from the blank and positive from the stack with no layer, so the calculation doesn't show which way it moves a threshold.", "threshold_shift_of_all_cells_V": {"mean": -0.17, "standard_error": 0.061, "cells": 120, "mean_from_the_stack_with_no_layer": 0.108}, "r2SCAN": {"vacuum_step_hafnia_less_silica_eV": -1.106, "slab_gap_eV": 1.386, "highest_filled_state_shares": {"O": 0.96, "Si": 0.0, "Hf": 0.01, "Sn": 0.03, "Ce": 0.0}, "lowest_empty_state_shares": {"O": 0.03, "Si": 0.0, "Hf": 0.0, "Sn": 0.0, "Ce": 0.97}, "threshold_shift_V": -0.52, "largest_force_left_eV_per_angstrom": 0.101, "dopants": {"Ce": {"effective_coordination_number": 5.02, "oxygen_bond_angstrom": 2.236, "share_of_its_oxygens_on_Si": 0.17, "share_of_its_oxygens_on_Hf": 0.67}, "Sn": {"effective_coordination_number": 5.27, "oxygen_bond_angstrom": 2.04, "share_of_its_oxygens_on_Si": 0.15, "share_of_its_oxygens_on_Hf": 0.69}}, "Si_O_Si_bridges": 44, "oxygens_on_one_Si": 8, "O_O_bonds": 0}, "structure_from_the_learned_potentials": {"cell_angstrom": [10.5, 10.5, 30.0], "elements": "O Si O O O O O O O O O O O Si Si Si O O Si Si O O O O Si Si O Si Si O Si O Si O O O O Si O Si Si O O O Si O O O O O Si O O O O O O O Si O Si O Si O O Si Si Si Si O O O O Hf O O O Hf O O O Hf O O Hf O O Hf Hf O O Hf O O O O Hf O O O O Hf Hf O Hf O Hf Hf O Hf O O O Hf O O Hf O O Hf O O O Hf Hf O Hf O O O O Hf Hf O O Hf O O O O O Hf O O Sn Sn Sn Ce O O Sn Sn O O O O O Sn O O O O Ce O O O O O", "tags": "100110001110111100110010000011100110110001111101011010011110000111001100121121222111221122211111122121222221211212221121221121112212211221112221111111111111111111111111", "positions_angstrom": [[7.102, 9.148, 11.561], [8.002, 7.991, 6.347], [7.133, 3.147, 7.718], [7.851, 6.591, 9.73], [0.979, 6.11, 10.611], [8.863, 3.274, 5.81], [6.727, 7.056, 5.96], [1.797, 2.548, 8.797], [8.492, 7.08, 12.38], [2.087, 4.3, 12.22], [9.032, 4.513, 18.915], [3.029, 1.208, 6.883], [9.497, 9.79, 12.45], [5.599, 9.145, 12.166], [0.72, 4.764, 11.49], [2.834, 4.99, 13.513], [7.755, 9.486, 5.686], [6.931, 1.698, 5.461], [4.801, 6.218, 11.983], [0.041, 1.288, 14.839], [6.109, 5.636, 8.093], [7.339, 0.576, 7.822], [0.154, 3.613, 10.504], [2.779, 5.827, 8.699], [5.842, 5.8, 6.506], [6.678, 1.872, 8.588], [9.803, 2.257, 8.266], [6.895, 0.259, 6.263], [4.119, 8.764, 9.668], [2.212, 6.392, 13.965], [8.612, 5.469, 12.72], [10.271, 7.116, 8.478], [10.006, 3.238, 6.948], [0.491, 1.211, 13.249], [4.438, 5.129, 13.127], [5.298, 10.439, 6.265], [5.771, 5.581, 10.845], [7.534, 2.807, 11.623], [10.113, 4.796, 7.393], [2.876, 5.554, 7.099], [8.895, 7.682, 9.137], [6.966, 2.248, 10.168], [8.005, 4.375, 11.625], [4.475, 9.52, 11.042], [8.603, 8.599, 11.776], [8.752, 1.808, 11.982], [8.03, 8.326, 7.932], [3.412, 6.489, 11.234], [1.516, 6.285, 6.514], [5.914, 9.7, 18.769], [10.007, 0.796, 12.02], [4.183, 9.732, 8.431], [7.239, 10.146, 16.303], [0.881, 2.665, 6.298], [4.234, 6.1, 6.376], [9.334, 8.623, 10.326], [5.343, 7.596, 12.642], [2.58, 8.216, 9.655], [2.373, 6.654, 10.022], [3.01, 3.944, 6.906], [10.464, 6.344, 7.054], [6.355, 4.455, 5.691], [4.367, 0.51, 7.469], [10.198, 5.133, 12.676], [0.237, 1.014, 10.546], [6.262, 6.368, 9.512], [2.219, 2.569, 7.217], [7.271, 3.165, 6.105], [0.361, 2.316, 9.553], [5.305, 7.676, 9.437], [9.401, 7.14, 6.048], [5.075, 1.674, 8.371], [7.335, 1.984, 20.844], [9.165, 10.087, 24.111], [3.82, 9.962, 20.302], [2.254, 7.426, 18.949], [5.665, 8.623, 22.717], [9.168, 5.804, 20.5], [2.165, 0.846, 22.531], [2.166, 3.371, 22.719], [7.416, 0.88, 24.486], [7.459, 8.347, 19.16], [0.104, 3.584, 17.247], [2.875, 3.763, 14.604], [7.414, 7.505, 23.007], [3.914, 6.131, 24.478], [7.694, 4.031, 16.806], [3.997, 3.032, 18.828], [2.166, 10.088, 24.112], [3.916, 8.939, 24.538], [9.163, 0.84, 22.528], [5.728, 0.566, 20.384], [0.434, 9.972, 20.6], [7.364, 4.679, 20.689], [9.065, 1.898, 18.921], [7.492, 7.202, 20.85], [7.623, 3.224, 15.011], [3.916, 0.881, 24.482], [2.166, 8.621, 22.72], [5.975, 1.735, 18.634], [5.666, 6.097, 22.526], [2.205, 6.026, 20.46], [3.915, 2.256, 23.012], [9.165, 3.366, 22.722], [5.665, 4.84, 24.108], [7.412, 3.69, 24.537], [3.914, 7.507, 23.009], [7.404, 3.27, 19.139], [7.414, 8.939, 24.534], [5.537, 0.373, 16.974], [4.045, 1.931, 20.754], [0.417, 3.688, 24.537], [5.646, 7.125, 18.962], [5.666, 10.089, 24.111], [9.167, 8.618, 22.719], [0.413, 6.129, 24.487], [9.126, 0.508, 20.404], [3.958, 7.216, 20.906], [9.169, 6.09, 22.526], [2.118, 0.699, 20.319], [2.16, 6.095, 22.528], [3.916, 3.69, 24.537], [5.672, 4.272, 18.879], [0.41, 8.527, 19.096], [0.415, 7.501, 23.012], [9.297, 7.047, 18.973], [5.553, 5.691, 20.391], [5.491, 10.351, 13.204], [0.416, 8.937, 24.539], [7.415, 6.132, 24.478], [3.126, 4.254, 17.542], [2.165, 4.839, 24.11], [7.414, 2.253, 23.012], [0.592, 4.774, 20.308], [3.695, 4.697, 20.316], [0.416, 2.253, 23.011], [5.665, 3.373, 22.717], [1.4, 1.666, 15.733], [2.024, 9.152, 15.17], [0.273, 1.972, 20.912], [5.668, 0.847, 22.53], [9.165, 4.838, 24.111], [0.413, 0.878, 24.483], [0.147, 8.193, 17.088], [0.174, 3.143, 19.179], [8.885, 9.041, 16.233], [2.47, 10.476, 16.611], [9.102, 5.799, 16.875], [1.645, 10.161, 18.455], [0.422, 7.257, 20.894], [1.756, 3.826, 16.251], [1.044, 7.478, 15.248], [8.011, 5.044, 14.172], [7.761, 7.564, 17.127], [10.016, 10.41, 15.415], [6.033, 2.077, 15.565], [6.566, 2.696, 12.956], [4.077, 8.42, 19.018], [4.068, 0.461, 15.327], [9.085, 9.601, 18.767], [0.756, 5.658, 16.085], [2.013, 2.366, 19.175], [4.719, 1.684, 13.882], [4.052, 9.247, 17.192], [9.525, 7.512, 14.966], [7.427, 9.892, 20.708], [9.383, 2.424, 14.908], [3.732, 1.38, 17.607]]}, "structure_after_r2SCAN": {"cell_angstrom": [10.5, 10.5, 30.0], "elements": "O Si O O O O O O O O O O O Si Si Si O O Si Si O O O O Si Si O Si Si O Si O Si O O O O Si O Si Si O O O Si O O O O O Si O O O O O O O Si O Si O Si O O Si Si Si Si O O O O Hf O O O Hf O O O Hf O O Hf O O Hf Hf O O Hf O O O O Hf O O O O Hf Hf O Hf O Hf Hf O Hf O O O Hf O O Hf O O Hf O O O Hf Hf O Hf O O O O Hf Hf O O Hf O O O O O Hf O O Sn Sn Sn Ce O O Sn Sn O O O O O Sn O O O O Ce O O O O O", "tags": "100110001110111100110010000011100110110001111101011010011110000111001100121121222111221122211111122121222221211212221121221121112212211221112221111111111111111111111111", "positions_angstrom": [[7.102, 9.062, 11.504], [8.002, 7.991, 6.347], [7.133, 3.147, 7.718], [7.859, 6.583, 9.72], [0.99, 6.101, 10.622], [8.863, 3.274, 5.81], [6.727, 7.056, 5.96], [1.797, 2.548, 8.797], [8.48, 7.01, 12.364], [2.11, 4.233, 12.16], [9.02, 4.248, 18.862], [3.029, 1.208, 6.883], [9.458, 9.747, 12.46], [5.62, 9.087, 12.15], [0.735, 4.735, 11.469], [2.874, 4.893, 13.458], [7.755, 9.486, 5.686], [6.931, 1.698, 5.461], [4.815, 6.178, 11.97], [0.053, 1.163, 14.845], [6.109, 5.636, 8.093], [7.339, 0.576, 7.822], [0.139, 3.601, 10.486], [2.779, 5.827, 8.699], [5.842, 5.8, 6.506], [6.678, 1.872, 8.588], [9.803, 2.257, 8.266], [6.895, 0.259, 6.263], [4.126, 8.759, 9.665], [2.26, 6.3, 13.906], [8.639, 5.41, 12.732], [10.271, 7.116, 8.478], [10.006, 3.238, 6.948], [0.49, 1.088, 13.254], [4.471, 5.057, 13.086], [5.298, 10.439, 6.265], [5.791, 5.56, 10.83], [7.538, 2.767, 11.62], [10.113, 4.796, 7.393], [2.876, 5.554, 7.099], [8.895, 7.682, 9.137], [6.968, 2.227, 10.166], [8.014, 4.329, 11.637], [4.489, 9.504, 11.049], [8.603, 8.535, 11.776], [8.751, 1.764, 11.988], [8.03, 8.326, 7.932], [3.43, 6.456, 11.224], [1.516, 6.285, 6.514], [5.892, 9.435, 18.683], [9.995, 0.738, 12.012], [4.183, 9.732, 8.431], [7.234, 9.899, 16.202], [0.881, 2.665, 6.298], [4.234, 6.1, 6.376], [9.357, 8.594, 10.339], [5.339, 7.554, 12.644], [2.589, 8.21, 9.673], [2.381, 6.646, 10.027], [3.01, 3.944, 6.906], [10.464, 6.344, 7.054], [6.355, 4.455, 5.691], [4.367, 0.51, 7.469], [10.227, 5.091, 12.67], [0.23, 0.997, 10.544], [6.271, 6.366, 9.508], [2.219, 2.569, 7.217], [7.271, 3.165, 6.105], [0.359, 2.302, 9.547], [5.313, 7.673, 9.433], [9.401, 7.14, 6.048], [5.075, 1.674, 8.371], [7.333, 1.697, 20.762], [9.156, 9.794, 24.031], [3.803, 9.692, 20.204], [2.248, 7.167, 18.857], [5.656, 8.33, 22.638], [9.156, 5.539, 20.425], [2.156, 0.553, 22.451], [2.157, 3.078, 22.639], [7.407, 0.587, 24.407], [7.452, 8.092, 19.077], [0.15, 3.464, 17.216], [2.91, 3.652, 14.525], [7.406, 7.212, 22.928], [3.905, 5.838, 24.399], [7.711, 3.854, 16.741], [3.997, 2.791, 18.757], [2.157, 9.795, 24.032], [3.908, 8.646, 24.459], [9.154, 0.547, 22.448], [5.713, 0.295, 20.31], [0.423, 9.702, 20.534], [7.36, 4.4, 20.638], [9.075, 1.637, 18.834], [7.472, 6.919, 20.753], [7.626, 3.086, 14.952], [3.907, 0.588, 24.402], [2.157, 8.328, 22.64], [5.986, 1.47, 18.553], [5.657, 5.804, 22.446], [2.2, 5.761, 20.386], [3.906, 1.963, 22.932], [9.156, 3.073, 22.643], [5.657, 4.547, 24.028], [7.403, 3.397, 24.458], [3.905, 7.214, 22.929], [7.403, 3.006, 19.092], [7.405, 8.646, 24.454], [5.548, 0.124, 16.91], [4.048, 1.658, 20.671], [0.408, 3.394, 24.458], [5.647, 6.863, 18.87], [5.657, 9.796, 24.031], [9.158, 8.325, 22.64], [0.404, 5.836, 24.408], [9.123, 0.242, 20.321], [3.954, 6.95, 20.81], [9.16, 5.797, 22.447], [2.114, 0.438, 20.235], [2.151, 5.802, 22.449], [3.907, 3.397, 24.457], [5.678, 4.015, 18.816], [0.41, 8.269, 19.037], [0.406, 7.208, 22.933], [9.302, 6.794, 18.904], [5.559, 5.435, 20.312], [5.578, 10.285, 13.2], [0.407, 8.644, 24.459], [7.406, 5.838, 24.399], [3.175, 4.01, 17.436], [2.156, 4.546, 24.031], [7.405, 1.96, 22.933], [0.595, 4.52, 20.219], [3.687, 4.442, 20.222], [0.407, 1.96, 22.932], [5.656, 3.08, 22.637], [1.447, 1.548, 15.68], [2.001, 9.009, 15.109], [0.26, 1.699, 20.823], [5.659, 0.554, 22.45], [9.157, 4.545, 24.031], [0.404, 0.585, 24.403], [0.151, 7.916, 17.016], [0.172, 2.886, 19.109], [8.915, 8.851, 16.177], [2.478, 10.279, 16.561], [9.147, 5.574, 16.826], [1.619, 9.924, 18.38], [0.425, 6.99, 20.808], [1.777, 3.657, 16.163], [1.042, 7.321, 15.158], [8.078, 4.94, 14.191], [7.808, 7.344, 17.046], [10.041, 10.331, 15.533], [6.045, 1.908, 15.512], [6.552, 2.646, 12.942], [4.07, 8.15, 18.923], [4.085, 0.27, 15.276], [9.092, 9.352, 18.675], [0.768, 5.466, 15.936], [2.014, 2.133, 19.121], [4.703, 1.573, 13.876], [4.036, 8.999, 17.109], [9.561, 7.458, 14.802], [7.42, 9.613, 20.607], [9.401, 2.31, 14.887], [3.732, 1.115, 17.57]]}, "run_times": ["melt and quench of 2 cells with the learned potential PET-MAD, 64 runs (168 atoms): 2,030 to 7,468 s each on 4 vCPUs (AMD EPYC, Intel Xeon).", "r²SCAN relaxation, 128 runs (168 atoms): 374 to 7,427 s each on 16 vCPUs (AMD EPYC, Intel Xeon).", "HSE06 single point, 3 runs (168 atoms): 549 to 1,929 s each on 16 vCPUs (AMD EPYC, Intel Xeon)."]}